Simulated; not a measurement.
{"formula": "YNiSiN", "space_group": "P4/nmm", "property": "electric field gradients and quadrupole couplings", "method": {"name": "r²SCAN", "program": "our DFT code", "known_error": "In our tests on 74 crystals, 83 quadrupole couplings of various elements lay typically 10% from the measured ones, and within 25% four times in five, though small ones can be far off."}, "notes": ["The gradients are for atoms at rest. Vzz is the tensor's principal value of largest size. A coupling is the size of eQVzz/h, for the isotope's tabulated quadrupole moment Q (Stone, IAEA, INDC(NDS)-0833, 2021).", "The gradient at Ni is less sure than the known error says. In our repeats of gradients over 0.3 × 10²¹ V/m² that passed our other checks, our DFT code's and VASP's sizes differed by over a quarter at 17 of 48 sites of Ni and 12 of 44 of Ir, against 4% of all others."], "caution": "Some of these results are doubtful; see the notes after them.", "structure": {"origin_choice": 2, "cell": {"a": 3.633, "c": 8.199}, "sites": [["Y", "2c", 0.25, 0.25, 0.3459], ["Ni", "2a", 0.75, 0.25, 0], ["Si", "2c", 0.25, 0.25, 0.8398], ["N", "2c", 0.25, 0.25, 0.6255]], "relaxed_in": "r²SCAN", "starting_structure": "a calculated one from the Alexandria database"}, "values": {"sites": {"Y": {"Vzz_1e21_V_per_m2": -5.49, "asymmetry": 0.0}, "Ni": {"Vzz_1e21_V_per_m2": -2.57, "asymmetry": 0.0, "isotope": "61Ni", "quadrupole_coupling_size_MHz": 10.0, "highest_NQR_line_MHz": 5.02}, "Si": {"Vzz_1e21_V_per_m2": -1.54, "asymmetry": 0.0}, "N": {"Vzz_1e21_V_per_m2": -1.14, "asymmetry": 0.0, "Vzz_axis": "along c (towards a neighbouring Si)", "isotope": "14N", "quadrupole_coupling_size_MHz": 0.562, "highest_NQR_line_MHz": 0.421}}}, "ground_state": {"method": "r²SCAN", "program": "our DFT code", "energy_above_hull_meV_per_atom": 21, "magnetic_order": "none"}, "notes_on_the_results": {"notes": ["By Löwdin's projections, N's p orbital along the axis of Vzz holds 1.44 electrons, and the two across it 1.45 each on average. These counts move charge from anions to cations, so they compare only between sites with like neighbours, and to about 0.03 electron. In our tests an imbalance of under 0.2 electron followed the gradient poorly.", "At Y, Ni and Si, a coarser mesh of k-points may change the gradient by up to a quarter, or by 0.04 × 10²¹ V/m² where it is small."]}, "run_times": {"this_property": ["Our DFT code, r²SCAN single point with electric field gradients (8 atoms, 3,584 k-points): 10 s on 16 vCPUs (AMD EPYC).", "Our DFT code, r²SCAN single point with electric field gradients (8 atoms, 1,690 k-points): 16 s on 4 vCPUs (AMD EPYC).", "Our DFT code, r²SCAN single point (8 atoms, 784 k-points): 13 s on 4 vCPUs (AMD EPYC).", "Together these used 4.6 vCPU-minutes."]}}